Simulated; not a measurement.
{"material": "HfO2 with Y on 3.12% of the cation sites and H on 1.56% of the anion sites, stress-free", "series": ["HfO2 with 1 Y on cation sites and 1 X on anion sites, in a cell of 32 formula units, stress-free: the element X changes", "Fluorite oxides with 1 Y on cation sites and 1 H on anion sites, in a cell of 32 formula units, stress-free: the host changes", "HfO2 with 1 X on cation sites and 1 H on anion sites, in a cell of 32 formula units, stress-free: the element X changes", "HfO2 with n Y on cation sites and n H on anion sites, in a cell of 32 formula units, stress-free: the number n changes"], "method": "Plane-wave PAW DFT in our DFT code, with static nuclei, in a neutral periodic cell of 32 formula units, Hf31YO63H. Structures were searched with the learned potential PET-MAD, which also proposed the steps, and relaxed on r²SCAN+rVV10's forces at the k-point (¼, ¼, ¼). Values in r²SCAN, PBEsol and LDA are each relaxed again in that functional, on its own lattice, and HSE06's are single points on the r²SCAN+rVV10 structures. Energies, gaps and charges are taken on four k-points that include Γ, after a search for lower electronic states, which also tries spin in the main method, and in the others if the gap is narrow. A gap is between the last filled and the first empty level there, a defect's included. The smooth cutoff is centred at 570 eV, or 510 eV in HSE06. The cell's edges are free and its angles held, but for the monoclinic phase's own. The polar phase's long axis is a, its polar and spacer layers alternate along b, and its polar axis is c. Space groups are those of the pure oxides. Each phase was tested for a plateau by relaxing its atoms further, towards 0.001 eV/Å, and then its cell if they moved, and any fall of over 0.5 meV per formula unit was kept. The cations are in one fixed quasi-random arrangement. Coordinations are Hoppe's effective ones, with their weighted bond lengths. PET-MAD tried each compensating vacancy or guest anion on each site in turn, separately in each stress-free phase. The search for the tetragonal phase leans against forms in which Hf and Zr lose their eighth bond, and of two searches for a sevenfold phase, one that keeps it whole is preferred to one that half collapses. Two cells' levels are lined up by the mean electrostatic potential at their O atoms. There is no vibrational, surface or interface energy.", "known_errors": ["The checks against measurements give mean differences, for r²SCAN+rVV10 unless another method is named. Our marks were set beforehand. A value's is in brackets, and changes between compositions or stresses have to be within 50% of their size, with 80% going the right way.", "The polar phase's lattice constants, against measured ones of HfO2 with Ce, Y or Zr and of ZrO2: 0.6% off on 16 values (mark 1%). This met our marks.", "The HSE06 gap, against a film of Hf0.5Zr0.5O2: 6% too high on 1 value (mark 10%). This met our marks.", "The tetragonal phase's energy over the monoclinic's at 0 K, against the heats of that change in hot HfO2 and ZrO2: 28% too high on 2 values (mark 30%); the change is 98% off. This missed our marks.", "Whether the dopants with which one lab found a high remanent polarisation (Y, La, Sr, Ba, Nd, Sm and Er) favour polar over monoclinic HfO2, at 6.25%, more than those with a low one (Al, Ga, In, Mg, Co and Ni): 42 of 42 pairs go the right way. This met our marks. The order within either group wasn't tested.", "Which way HfO2's phases move with more Y, Sr, Ba, Mg or Ce, against experiment: 5 of 6 go the right way. This met our marks. The wrong one is Mg's.", "Other dopants weren't checked, nor the effects of vacancies or strain.", "VASP's r²SCAN+rVV10 differs by 6% on 23 energies (of 36 meV per formula unit on average).", "In undoped crystals, on 33 energies (of 47 meV per formula unit on average), the differences from the RPA are 6% for r²SCAN+rVV10, 33% for r²SCAN, 13% for PBEsol, 35% for LDA and 50% for HSE06.", "A doped cell's stress-free phases are searched twice, the second time harder. So a lower form may remain.", "Another quasi-random arrangement of the dopants changed 84 energies between phases by 24% on average, and 28 meV per formula unit at most."], "doubts": ["Some of these results are doubtful; see the notes after them."], "energy_over_the_polar_phase_meV_per_formula_unit": {"monoclinic (P2₁/c)": {"r²SCAN+rVV10": -40.5, "r²SCAN": -58.0, "PBEsol": -57.1, "LDA": -45.9, "HSE06": -66.4, "methods_agree_on_the_sign": "yes"}, "antipolar orthorhombic (Pbca)": {"r²SCAN+rVV10": -17.2, "r²SCAN": -13.6, "PBEsol": -14.3, "LDA": -16.2, "HSE06": -11.0, "methods_agree_on_the_sign": "yes"}, "tetragonal (P4₂/nmc)": {"r²SCAN+rVV10": 75.2, "PBEsol": 69.5, "LDA": 62.1, "HSE06": 71.4, "methods_agree_on_the_sign": "yes among these, but there is no value in r²SCAN"}, "non-polar orthorhombic (Pbcn)": {"r²SCAN+rVV10": 75.2, "r²SCAN": 31.4, "PBEsol": 72.3, "LDA": 131.0, "HSE06": 8.3, "methods_agree_on_the_sign": "yes"}}, "lowest_of_these": {"r²SCAN+rVV10": "monoclinic", "r²SCAN": "monoclinic", "PBEsol": "monoclinic", "LDA": "monoclinic", "HSE06": "monoclinic"}, "changes": {"from": "HfO2, stress-free", "the monoclinic (P2₁/c) phase's energy over the polar phase's, in meV per formula unit": {"r²SCAN+rVV10": 3.7, "r²SCAN": 3.7, "PBEsol": 3.7, "LDA": 3.7, "HSE06": 2.9, "methods_agree_on_the_sign": "yes"}, "the antipolar orthorhombic (Pbca) phase's energy over the polar phase's, in meV per formula unit": {"r²SCAN+rVV10": 2.6, "r²SCAN": 2.4, "PBEsol": 2.4, "LDA": 2.4, "HSE06": 2.4, "methods_agree_on_the_sign": "yes"}, "the tetragonal (P4₂/nmc) phase's energy over the polar phase's, in meV per formula unit": {"r²SCAN+rVV10": -6.1, "PBEsol": -5.8, "LDA": -6.2, "HSE06": -5.8, "methods_agree_on_the_sign": "yes among these, but there is no value in r²SCAN"}, "the non-polar orthorhombic (Pbcn) phase's energy over the polar phase's, in meV per formula unit": {"r²SCAN+rVV10": 9.3, "r²SCAN": 11.0, "PBEsol": 9.7, "LDA": 8.0, "HSE06": 12.4, "methods_agree_on_the_sign": "yes"}, "the polar phase's gap, in eV": {"r²SCAN+rVV10": -0.13, "r²SCAN": -0.11, "PBEsol": -0.1, "LDA": -0.11, "HSE06": -0.15, "methods_agree_on_the_sign": "yes"}, "the polar phase's last filled and first empty levels, in eV": {"HSE06": [0.0, -0.16]}}, "phases": {"polar orthorhombic (Pca2₁)": {"search": "PET-MAD relaxed 91 starts, of which 91 kept this phase, and r²SCAN+rVV10 refined 12.", "r²SCAN+rVV10": {"a_b_c_A": [5.235, 5.025, 5.054], "volume_per_cation_site_A3": 33.24, "by_element": {"Y": {"coordination": 6.9, "bond_A": 2.247, "bader_charge_e": 2.23}, "Hf": {"coordination": 6.8, "bond_A": 2.131, "bader_charge_e": 2.73}, "O": {"coordination": 3.4, "bond_A": 2.132, "bader_charge_e": -1.37}, "H": {"coordination": 3.0, "bond_A": 2.132, "bader_charge_e": -0.66}}, "mean_anion_shifts_from_fluorite_A": {"tetragonal_along_a": 0.35, "polar_along_c": 0.283, "antipolar_along_c": 0.282}, "rms_shift_from_the_pure_phase_A": 0.05}, "r²SCAN": {"a_b_c_A": [5.251, 5.037, 5.069]}, "PBEsol": {"a_b_c_A": [5.232, 5.025, 5.052]}, "LDA": {"a_b_c_A": [5.185, 4.985, 5.007]}, "gap_eV": {"r²SCAN+rVV10": 4.85, "r²SCAN": 4.87, "PBEsol": 4.28, "LDA": 4.26, "HSE06": 5.99}, "lowest_sites_found": [{"what": "H", "bonded_sites": ["Hf", "Hf", "Y"], "nearest_dopant_A": 2.0}]}, "monoclinic (P2₁/c)": {"search": "PET-MAD relaxed 91 starts, of which 91 kept this phase, and r²SCAN+rVV10 refined 11.", "r²SCAN+rVV10": {"a_b_c_A": [5.273, 5.102, 5.184], "angles_deg": [90.0, 90.0, 99.3], "volume_per_cation_site_A3": 34.41, "by_element": {"Y": {"coordination": 6.9, "bond_A": 2.236, "bader_charge_e": 2.21}, "Hf": {"coordination": 6.7, "bond_A": 2.125, "bader_charge_e": 2.72}, "O": {"coordination": 3.4, "bond_A": 2.129, "bader_charge_e": -1.36}, "H": {"coordination": 2.9, "bond_A": 2.114, "bader_charge_e": -0.64}}}, "r²SCAN": {"a_b_c_A": [5.303, 5.125, 5.183], "angles_deg": [90.0, 90.0, 99.4]}, "PBEsol": {"a_b_c_A": [5.28, 5.108, 5.178], "angles_deg": [90.0, 90.0, 99.6]}, "LDA": {"a_b_c_A": [5.225, 5.06, 5.143], "angles_deg": [90.0, 90.0, 99.5]}, "gap_eV": {"r²SCAN+rVV10": 4.62, "r²SCAN": 4.64, "PBEsol": 4.02, "LDA": 3.99, "HSE06": 5.75}, "last_filled_and_first_empty_levels'_shifts_from_the_polar_phase_eV": {"HSE06": [0.03, -0.21]}, "lowest_sites_found": [{"what": "H", "bonded_sites": ["Hf", "Hf", "Y"], "nearest_dopant_A": 2.0}]}, "antipolar orthorhombic (Pbca)": {"search": "PET-MAD relaxed 91 starts, of which 91 kept this phase, and r²SCAN+rVV10 refined 12.", "r²SCAN+rVV10": {"a_b_c_A": [5.224, 4.999, 5.058], "volume_per_cation_site_A3": 33.02, "by_element": {"Y": {"coordination": 6.9, "bond_A": 2.247, "bader_charge_e": 2.22}, "Hf": {"coordination": 6.9, "bond_A": 2.133, "bader_charge_e": 2.73}, "O": {"coordination": 3.5, "bond_A": 2.133, "bader_charge_e": -1.37}, "H": {"coordination": 3.0, "bond_A": 2.143, "bader_charge_e": -0.66}}}, "r²SCAN": {"a_b_c_A": [5.233, 5.014, 5.073]}, "PBEsol": {"a_b_c_A": [5.221, 4.999, 5.056]}, "LDA": {"a_b_c_A": [5.18, 4.957, 5.011]}, "gap_eV": {"r²SCAN+rVV10": 4.79, "r²SCAN": 4.78, "PBEsol": 4.2, "LDA": 4.19, "HSE06": 5.93}, "last_filled_and_first_empty_levels'_shifts_from_the_polar_phase_eV": {"HSE06": [-0.11, -0.17]}, "lowest_sites_found": [{"what": "H", "bonded_sites": ["Hf", "Hf", "Y"], "nearest_dopant_A": 2.0}]}, "tetragonal (P4₂/nmc)": {"search": "PET-MAD relaxed 91 starts, of which 72 kept this phase, and r²SCAN+rVV10 refined 15.", "r²SCAN+rVV10": {"a_b_c_A": [5.178, 5.054, 5.054], "volume_per_cation_site_A3": 33.07, "by_element": {"Y": {"coordination": 7.6, "bond_A": 2.267, "bader_charge_e": 2.23}, "Hf": {"coordination": 6.6, "bond_A": 2.137, "bader_charge_e": 2.74}, "O": {"coordination": 3.3, "bond_A": 2.141, "bader_charge_e": -1.37}, "H": {"coordination": 2.6, "bond_A": 2.121, "bader_charge_e": -0.65}}, "rms_shift_from_the_pure_phase_A": 0.06, "share_of_Hf_and_Zr_with_eight_bonds_of_those_that_vacancies_allow": 1}, "PBEsol": {"a_b_c_A": [5.169, 5.052, 5.052]}, "LDA": {"a_b_c_A": [5.103, 5.01, 5.01]}, "gap_eV": {"r²SCAN+rVV10": 5.09, "PBEsol": 4.42, "LDA": 4.3, "HSE06": 6.14}, "last_filled_and_first_empty_levels'_shifts_from_the_polar_phase_eV": {"HSE06": [0.05, 0.2]}, "lowest_sites_found": [{"what": "H", "bonded_sites": ["Hf", "Hf", "Hf", "Y"], "nearest_dopant_A": 2.1}]}, "non-polar orthorhombic (Pbcn)": {"search": "PET-MAD relaxed 91 starts, of which 91 kept this phase, and r²SCAN+rVV10 refined 13.", "r²SCAN+rVV10": {"a_b_c_A": [5.698, 4.922, 5.204], "volume_per_cation_site_A3": 36.48, "by_element": {"Y": {"coordination": 5.9, "bond_A": 2.22, "bader_charge_e": 2.24}, "Hf": {"coordination": 5.8, "bond_A": 2.08, "bader_charge_e": 2.74}, "O": {"coordination": 2.9, "bond_A": 2.082, "bader_charge_e": -1.37}, "H": {"coordination": 2.9, "bond_A": 2.122, "bader_charge_e": -0.67}}}, "r²SCAN": {"a_b_c_A": [5.732, 4.92, 5.225]}, "PBEsol": {"a_b_c_A": [5.701, 4.923, 5.2]}, "LDA": {"a_b_c_A": [5.62, 4.906, 5.143]}, "gap_eV": {"r²SCAN+rVV10": 5.32, "r²SCAN": 5.3, "PBEsol": 4.7, "LDA": 4.73, "HSE06": 6.45}, "last_filled_and_first_empty_levels'_shifts_from_the_polar_phase_eV": {"HSE06": [-0.34, 0.12]}, "lowest_sites_found": [{"what": "H", "bonded_sites": ["Hf", "Hf", "Y"], "nearest_dopant_A": 2.0}]}}, "r²SCAN+rVV10_structure_of_the_polar_phase": {"cell_A": [[10.47, 0.0, 0.0], [0.0, 10.05, 0.0], [0.0, 0.0, 10.108]], "fractional_positions": {"Y": "0.0125 0.0070 0.0028", "Hf": "0.0167 0.0092 0.4998; 0.9845 0.2427 0.2503; 0.9845 0.2409 0.7504; 0.0165 0.5090 0.0013; 0.0175 0.5075 0.4988; 0.9849 0.7409 0.2523; 0.9853 0.7361 0.7431; 0.2343 0.0097 0.2517; 0.2330 0.0090 0.7504; 0.2653 0.2401 0.9992; 0.2664 0.2410 0.5003; 0.2350 0.5094 0.2498; 0.2336 0.5078 0.7511; 0.2678 0.7420 0.0002; 0.2679 0.7423 0.5005; 0.5170 0.0093 0.0000; 0.5172 0.0098 0.4993; 0.4834 0.2422 0.2496; 0.4835 0.2406 0.7498; 0.5144 0.5073 0.0001; 0.5162 0.5089 0.5002; 0.4839 0.7428 0.2504; 0.4835 0.7419 0.7497; 0.7351 0.0117 0.2482; 0.7342 0.0099 0.7482; 0.7658 0.2430 0.0002; 0.7669 0.2417 0.5000; 0.7338 0.5090 0.2512; 0.7332 0.5079 0.7498; 0.7607 0.7373 0.0008; 0.7655 0.7420 0.5007", "O": "0.1351 0.1485 0.1288; 0.1176 0.1462 0.3762; 0.1324 0.1443 0.6239; 0.1231 0.1522 0.8716; 0.0660 0.4136 0.1824; 0.1848 0.4109 0.4311; 0.0661 0.4115 0.6808; 0.1853 0.4137 0.9337; 0.1341 0.6467 0.1252; 0.1183 0.6454 0.3759; 0.1333 0.6454 0.6248; 0.1133 0.6456 0.8752; 0.0711 0.9083 0.1950; 0.1867 0.9132 0.4374; 0.0631 0.9114 0.6850; 0.1864 0.9045 0.9253; 0.3839 0.1052 0.1245; 0.3685 0.1060 0.3754; 0.3835 0.1053 0.6247; 0.3683 0.1031 0.8752; 0.3172 0.3407 0.1812; 0.4344 0.3398 0.4316; 0.3155 0.3392 0.6819; 0.4338 0.3390 0.9303; 0.3846 0.6054 0.1259; 0.3678 0.6058 0.3753; 0.3831 0.6046 0.6254; 0.3658 0.6057 0.8751; 0.3189 0.8412 0.1803; 0.4350 0.8403 0.4304; 0.3172 0.8393 0.6808; 0.4383 0.8384 0.9318; 0.6315 0.1468 0.1244; 0.6182 0.1458 0.3742; 0.6329 0.1459 0.6242; 0.6159 0.1441 0.8746; 0.5662 0.4117 0.1810; 0.6841 0.4113 0.4312; 0.5658 0.4107 0.6814; 0.6838 0.4125 0.9310; 0.6335 0.6458 0.1257; 0.6169 0.6462 0.3759; 0.6334 0.6449 0.6260; 0.6149 0.6441 0.8757; 0.5701 0.9099 0.1798; 0.6854 0.9110 0.4296; 0.5669 0.9106 0.6798; 0.6912 0.9108 0.9304; 0.8768 0.1144 0.1301; 0.8683 0.1049 0.3764; 0.8831 0.1050 0.6245; 0.8623 0.1108 0.8714; 0.8175 0.3452 0.1800; 0.9339 0.3400 0.4308; 0.8161 0.3402 0.6800; 0.9339 0.3420 0.9301; 0.8830 0.6085 0.1236; 0.8666 0.6061 0.3746; 0.8830 0.6032 0.6231; 0.8657 0.6111 0.8738; 0.8245 0.8472 0.1686; 0.9340 0.8381 0.4335; 0.8170 0.8382 0.6836", "H": "0.9303 0.8269 0.9190"}}, "notes_on_the_results": {"doubts": ["In r²SCAN, the tetragonal phase distorted past our own limits for counting it as that phase. It ended 0.30 Å rms from the pure tetragonal phase, with 0 atoms over 0.7 Å from its sites, and 32% of the way to the antipolar phase."]}, "run_times": ["one phase's search with PET-MAD, and its r²SCAN+rVV10 relaxations in our DFT code, 10 runs (96 atoms): 478 to 1,929 s each on 8 vCPUs (AMD EPYC, AMD EPYC 9755, Intel Xeon).", "tighter r²SCAN+rVV10 relaxations of the phases in our DFT code, 5 runs (96 atoms): 70 to 148 s each on 8 vCPUs (AMD EPYC 9755).", "r²SCAN+rVV10 single points in our DFT code, with a search for lower electronic states and Bader charges (96 atoms): 2,279 s on 8 vCPUs (AMD EPYC 9755).", "the phases, bands and saddle relaxed again in r²SCAN, in our DFT code, with steps from PET-MAD (96 atoms): 2,841 s on 8 vCPUs (AMD EPYC 9755).", "tighter r²SCAN relaxations of the phases in our DFT code (96 atoms): 298 s on 8 vCPUs (AMD EPYC 9755).", "r²SCAN single points in our DFT code, with a search for lower electronic states (96 atoms): 975 s on 8 vCPUs (AMD EPYC 9755).", "the phases, bands and saddle relaxed again in PBEsol, in our DFT code, with steps from PET-MAD (96 atoms): 1,511 s on 8 vCPUs (AMD EPYC 9755).", "tighter PBEsol relaxations of the phases in our DFT code (96 atoms): 256 s on 8 vCPUs (AMD EPYC 9755).", "PBEsol single points in our DFT code, with a search for lower electronic states (96 atoms): 266 s on 8 vCPUs (AMD EPYC 9755).", "the phases, bands and saddle relaxed again in LDA, in our DFT code, with steps from PET-MAD (96 atoms): 1,658 s on 8 vCPUs (AMD EPYC 9755).", "tighter LDA relaxations of the phases in our DFT code (96 atoms): 214 s on 8 vCPUs (AMD EPYC 9755).", "LDA single points in our DFT code, with a search for lower electronic states (96 atoms): 226 s on 8 vCPUs (AMD EPYC 9755).", "HSE06 single points in our DFT code, with a search for lower electronic states, 2 runs (96 atoms): 80 to 106 s each on one H100.", "r²SCAN+rVV10 single points in our DFT code, with a search for lower electronic states (96 atoms): 211 s on 8 vCPUs (AMD EPYC 9755)."]}